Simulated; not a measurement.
{"formula": "NdCrO3", "space_group": "Pnma", "property": "relaxed structure and formation energy", "method": {"name": "r²SCAN+U (U = 1 eV on Cr)", "program": "our DFT code", "known_error": "On oxides and halides with a U in our tests, it missed measured formation enthalpies by 0.03 eV per atom and volumes by 1% on average. Its competing phases and elements may have used any of our builds. Put on one zero, their energies agreed within 0.13 meV per atom in nine of ten, but about one magnetic run in fifty ended in another state."}, "notes": ["A learned potential took the relaxation's first steps, and DFT finished it. No distortion of lower symmetry was looked for, except any that an order of spins or orbitals brings, so the crystal may be unstable against one.", "The hull is built from a list of measured and predicted phases of these elements, in the same method. Most of those were relaxed by a learned potential and then loosely by DFT, which in a few left the potential's cell as it was.", "The energies of the metals with a U, and of O₂, F₂ and Cl₂, each have a shift that is fitted to measured formation enthalpies.", "A label such as O1 counts that element's sites, in the structure's order.", "The formation energy is relative to double hcp Nd, Cr's fitted energy and O₂'s fitted energy.", "Nd is calculated as trivalent, with its 4f electrons held in the core, so their moment and levels are left out. Its PAW file is pslibrary's, regenerated with an added f projector that was set by agreement with VASP.", "Holding 4f in the core leaves false steps in formation energy from one lanthanide to the next. In our tests against measurement, and relative to La₂O₃, the sesquioxides in plain r²SCAN are bound too weakly by 0.4 eV for each Pr, 0.25 for Nd and 0.1 for Sm, and too strongly by up to 0.1 for Tb to Er and 0.2 for Tm. Gd's and Lu's, with 4f in the valence, are 0.15 and 0.2 too weak on that scale. The steps are smaller in alloys. The energy above the hull mostly cancels these steps. A frozen 4f shell overstates the lanthanides' contraction. In our r²SCAN tests against measured cells, insulators' volumes were typically 2% too large with Pr or Nd and 1 to 2% too small with Dy to Tm, against 0.5% too large with Y, La or Lu.", "In our tests on oxides, the gap in r²SCAN with a U missed measured ones by 0.5 eV on average, and was about as often too wide as too narrow.", "r²SCAN+U can choose the wrong magnetic order, or give one to a crystal that really has none."], "values": {"formation_energy_eV_per_atom": -3.156, "energy_above_hull_meV_per_atom": 0, "band_gap_eV": 2.95, "gap_is_direct": false, "least_direct_gap_eV": 3.0, "density_g_per_cm3": 7.02, "volume_Å3_per_atom": 11.55, "magnetic_order_without_4f_moments": "antiferromagnetic", "kind_of_order_is_decided_in_this_method": true, "net_moment_without_4f_moments_μB_per_formula_unit": 0.0, "dimensions_of_bonding": 3, "is_polar": false, "nearest_neighbours_Å": {"Cr–O": 1.98, "Nd–O": 2.36}, "neighbours": {"Nd": "8 O at 2.36 to 2.72 Å [2 more O at 3.11 to 3.15 Å]", "Cr": "6 O (4 at 1.98 and 2 at 1.99 Å) [CrO₆ octahedron]", "O1": "2 Cr at 1.98 Å (154° apart) and 2 Nd at 2.36 and 2.46 Å", "O2": "2 Cr at 1.98 and 1.99 Å (154° apart) and 3 Nd (1 at 2.40, 1 at 2.58 and 1 at 2.72 Å)"}, "shortest_distances_of_other_pairs_Å": {"Nd–Cr": 3.16, "Nd–Nd": 3.79, "Cr–Cr": 3.86}, "lowest_mixture_of_other_formulas": [{"formula": "Cr2O3", "space_group": "R-3c", "share_of_atoms": 0.5, "formation_energy_eV_per_atom": -2.375, "structure_is_from": "the Materials Project"}, {"formula": "Nd2O3", "space_group": "Ia-3", "share_of_atoms": 0.5, "formation_energy_eV_per_atom": -3.705, "structure_is_from": "the Materials Project"}], "energy_above_that_mixture_meV_per_atom": -116}, "measured": ["Measured at an unlisted temperature: a = 5.481 Å, b = 7.685 Å and c = 5.382 Å (Dopovidi Akademii Nauk Ukrains'koi RSR, Seriya B: Geologichni, Khimichni ta Biologichni Nauki, page 9994, 1978; COD 1536906). The relaxed volume is 1.9% larger. In the measured cell, the relaxed fractional coordinates put every atom within 0.04 Å of its measured place.", "The measured optical gap is 3.1 eV, at room temperature, from a Tauc plot of absorption, on a polycrystal, taken here to be of the form with space group Pnma (Mannepalli et al., Bulletin of Materials Science, 2017). The calculation holds the 4f electrons of Nd in the core, and so leaves out their levels, which may set a measured gap.", "The measured magnetic order of its Cr atoms is antiferromagnetic, in a G-type pattern, at 1.6 K, by neutron diffraction, on a sintered pellet (McDannald et al., Physical Review B, 2016).", "The measured Néel temperature of its Cr atoms is 220 K (quoted by Das et al., arXiv:2110.02532, 2021).", "A real order can be non-collinear, or repeat over a longer distance than any of the few arrangements that are calculated.", "Measured: density 7.088 g/cm³ (perovskite, from unit-cell volume).", "Measured: volume 11.33 Å³/atom (diffraction).", "Measured: volume 11.43 Å³/atom (diffraction)."], "structure": {"cell": {"a": 5.517, "b": 7.714, "c": 5.428}, "sites": [["Nd", "4c", 0.0456, 0.25, 0.4895], ["Cr", "4a", 0, 0, 0], ["O", "4c", 0.4816, 0.25, 0.5805], ["O", "8d", 0.2113, 0.543, 0.7105]], "relaxed_in": "r²SCAN+U (U = 1 eV on Cr)", "before_relaxation": {"source": "a measured one from the Crystallography Open Database", "space_group": "Pnma", "cell": {"a": 5.481, "b": 7.685, "c": 5.382}, "sites": [["Nd", "4c", 0.0457, 0.25, 0.4901], ["Cr", "4a", 0, 0, 0], ["O", "4c", 0.4809, 0.25, 0.5821], ["O", "8d", 0.2107, 0.547, 0.7079]]}}, "notes_on_the_results": {"notes": ["Through its 8 O, Nd shares faces with 2 Cr, edges with 4 Nd and 4 Cr, and corners with 6 Nd and 2 Cr. Through its 6 O, Cr shares faces with 2 Nd, edges with 4 Nd, and corners with 2 Nd and 6 Cr (Cr–O–Cr 154°).", "Another structure of this formula, one built by analogy with a form of LaCrO₃, in space group R-3c, lies 11 meV per atom above the crystal.", "The relaxed crystal is itself among the listed phases, one from the Materials Project, and the Materials Project or the COD lists a sample in its space group.", "Occupations of the d shells' natural orbitals, out of 1 for each spin, with U = 1 eV on Cr: Cr, majority 0.98 × 3, 0.30 × 2 and minority 0.24 × 2, 0.11, 0.10 × 2.", "The band gap is indirect, from the zone-boundary point k = (0.5, 0, 0.5) to Γ. The least direct gap lies at Γ. Here k is in the reciprocal axes of the conventional cell."]}, "run_times": {"relaxation_and_ground_state": ["Our DFT code, r²SCAN+U single point, 18 runs: from 12 s (20 atoms, 24 k-points, light settings) to 57 s (40 atoms, 12 k-points, spin-polarised, light settings) on 4 vCPUs (AMD EPYC), summing to 9.0 min.", "Our DFT code, r²SCAN+U single point, 5 runs (spin-polarised): from 14 s (40 atoms, 16 k-points, light settings) to 37 s (20 atoms, 180 k-points) on 16 vCPUs, summing to 1.7 min.", "Our DFT code, r²SCAN+U relaxation, 2 runs (20 atoms, 36 k-points, spin-polarised): 12 s (5 steps) and 14 s (6 steps) on 16 vCPUs (AMD EPYC).", "Our DFT code, r²SCAN+U single point with band energies, 2 runs (20 atoms, 180 k-points, spin-polarised): 26 s (bands at 100 k-points) and 30 s (bands at 51 k-points) on 16 vCPUs (AMD EPYC).", "Together these used 85 vCPU-minutes."]}}